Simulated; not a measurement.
{"formula": "BaMgPt", "space_group": "P4/nmm", "property": "Bader charges", "method": {"name": "r²SCAN, with Bader's analysis of the density", "program": "our DFT code", "known_error": "In our tests on over 100 crystals, our DFT code's and VASP's mean charges of an element differed by 0.01 e in the median, and by about 0.3 e at most, in perchlorates, where our DFT code's match a calculation with all the electrons."}, "notes": ["A Bader charge is not an oxidation state: in a salt it's usually smaller, and in an alloy it also counts how the atoms share the space.", "Our own script averages the atoms' charges, and gives any maximum of the density on a bond between two like atoms of a non-metal or metalloid to those atoms.", "Electrons between the atoms, as in an electride, count as an atom's unless the density has a maximum there.", "The values leave out spin–orbit coupling."], "structure": {"origin_choice": 2, "cell": {"a": 4.417, "c": 8.36}, "sites": [["Ba", "2c", 0.25, 0.25, 0.337], ["Mg", "2a", 0.75, 0.25, 0], ["Pt", "2c", 0.25, 0.25, 0.8069]], "relaxed_in": "r²SCAN", "starting_structure": "a calculated one from the Open Quantum Materials Database"}, "values": {"mean_charges_e": {"Ba": 1.13, "Mg": 1.48, "Pt": -2.6}, "mean_basin_volumes_Å3": {"Ba": 30.6, "Mg": 7.1, "Pt": 43.8}}, "ground_state": {"method": "r²SCAN", "program": "our DFT code", "energy_above_hull_meV_per_atom": 0, "magnetic_order": "none"}, "run_times": {"this_property": ["Our DFT code, r²SCAN single point with Bader charges (6 atoms, 512 k-points): 15 s on 4 vCPUs (AMD EPYC)."]}}